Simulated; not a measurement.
{"formula": "Ba2IrPdN", "space_group": "P4/mmm", "property": "electric field gradients and quadrupole couplings", "method": {"name": "r²SCAN+rVV10", "program": "dft", "known_error": "These runs use's own PAW data, which differ from the ground state's."}, "notes": ["The gradients are for atoms at rest. Vzz is the tensor's principal value of largest size. A coupling is the size of eQVzz/h, for the isotope's tabulated quadrupole moment Q (Stone, IAEA, INDC(NDS)-0833, 2021).", "Spin–orbit coupling is left out, which can move the gradients at and beside Ir. In our tests it moved some heavy elements' by next to nothing, and Bi's in Bi₂Se₃ by over half."], "caution": "Some of these results are doubtful; see the notes after them.", "structure": {"cell": {"a": 5.716, "c": 3.729}, "sites": [["Ba", "2e", 0, 0.5, 0.5], ["Ir", "1a", 0, 0, 0], ["Pd", "1c", 0.5, 0.5, 0], ["N", "1b", 0, 0, 0.5]], "relaxed_in": "r²SCAN+rVV10", "starting_structure": "a calculated one from the Alexandria database"}, "values": {"sites": {"Ba": {"Vzz_1e21_V_per_m2": -17.8, "asymmetry": 0.48, "isotope": "137Ba", "quadrupole_coupling_size_MHz": 102, "highest_NQR_line_MHz": 52.8}, "Ir": {"Vzz_1e21_V_per_m2": -66.9, "asymmetry": 0.0, "Vzz_axis": "along c (towards a neighbouring N)", "isotope": "191Ir", "quadrupole_coupling_size_MHz": 1319, "highest_NQR_line_MHz": 660}, "Pd": {"Vzz_1e21_V_per_m2": null}, "N": {"Vzz_1e21_V_per_m2": -4.71, "asymmetry": 0.0, "isotope": "14N", "quadrupole_coupling_size_MHz": 2.33, "highest_NQR_line_MHz": 1.74}}}, "ground_state": {"method": "r²SCAN+rVV10", "program": "dft", "energy_above_hull_meV_per_atom": 41, "magnetic_order": "none"}, "notes_on_the_results": {"notes": ["In 10²¹ V/m², Vzz comes out as −2.74 (asymmetry 0.00) at Pd. That isn't given as a value, since it's what is left of large parts that cancel, on which our codes have disagreed.", "By Löwdin's projections in the DFT code, Ir's d orbitals hold 7.74 electrons, and dxy + dx²−y² − (dxz + dyz)/2 − dz² is +0.96, with z along the axis of Vzz. These counts move charge from anions to cations, so they compare only between sites with like neighbours, and to about 0.03 electron. A positive imbalance makes Vzz more positive, but uneven p orbitals, which aren't counted, often outweigh it.", "The gradient at Ir is less sure than the known error says.", "At Ba and N, a coarser mesh of k-points may change the gradient by up to a quarter, or by 0.04 × 10²¹ V/m² where it is small."]}, "run_times": {"this_property": ["r²SCAN+rVV10 single point with electric field gradients (5 atoms, 3,136 k-points): 24 s on 4 vCPUs (Intel Xeon).", "r²SCAN+rVV10 single point with electric field gradients on a coarser k-mesh as a check (5 atoms, 1,536 k-points): 36 s on 4 vCPUs (Intel Xeon).", "r²SCAN+rVV10 single point (5 atoms, 700 k-points): 18 s on 4 vCPUs (AMD EPYC).", "Together these used 5.2 vCPU-minutes."]}}